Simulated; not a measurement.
{"material": "amorphous SiO₂/largely crystalline HfO₂ with an oxide layer of 50% Gd and 50% P", "family": "dipole layers between amorphous silica and largely crystalline hafnia", "design": {"dopant": "P", "codopant": "Gd", "share": 50}, "added_cations_1e14_per_cm2": {"Gd": 3.63, "P": 3.63}, "method": "Learned potentials made this structure. NEP89 quenched the two films, and PET-MAD relaxed them, and then, with every mass set to 25 u, melted the middle of the stack at 5000 K, held it at 3200 K for 4.5 ps, cooled it to 1400 K in 9 ps and then to 100 K, and relaxed it. r²SCAN in VASP at 420 eV (PAW, Γ point, dipole correction) then relaxed it for up to 12 steps, towards 0.12 eV/Å. Atoms tagged 0 stayed where the potentials put them, and those tagged 2 moved as one body. A threshold shift is the vacuum step of a blank, which is the same stack with a layer of HfO₂, less this stack's. The learned potential is poor for open 4f shells, so it melted Y in place of Gd, and only the DFT relaxation tells the two apart. There Gd is trivalent, with its 4f electrons held in the core, so their levels are left out of the gap. In trials with P alone, no chain of bonds joined the silica to the hafnia in 3 of 16 cells. The shift of such a cell is that of two separate faces with the oxide between them, and not of a bonded gate stack. Our DFT code has no PAW file of Eu, Gd or Yb with 4f in the core, so VASP calculated these cells. The undoped ones are our DFT code's.", "check_against_measurements": "This method missed its check: for six elements, differences between mean shifts were 0.32 V off, where 0.25 was allowed and predicting no change gives 0.44. That supports a large change's direction, and not its size. The other quantities are unchecked. Measured with Gd alone, in other stacks: about −0.35 V from a cap of unknown dose, though +0.11 V without the gate's silicon overlayer (Caraveo-Frescas et al., Applied Physics Letters, 2012). No measured shift was compared for P.", "limits": "There is no silicon channel, gate metal or fixed charge, and the layer was put at the interface by hand. The potentials have no explicit long-range electrostatics. PET-MAD's energies favour large dipoles more than r²SCAN's do, so it probably exaggerates differences between layers. The slab's free faces can set its gap. The melt's height is fixed by an assumed volume for each oxide, which the added thickness mostly repeats.", "note": "This is one small glass. Its step scatters from glass to glass by 0.6 to 1.2 V, depending on the layer, so only the mean of many is a prediction. A state's shares are of its weight inside VASP's PAW spheres, and another division would give other shares.", "zero_of_the_shifts": "The blank only adds HfO₂ to HfO₂, which should shift nothing, yet its vacuum step lies 0.26 ± 0.05 V from that of the stack with no layer, for an unknown cause. So the zero of these shifts is unsure by about that much, and those from the blank were mostly more negative than the measured ones.", "threshold_shift_of_all_cells_V": {"mean": -0.364, "standard_error": 0.089, "cells": 127, "mean_from_the_stack_with_no_layer": -0.092}, "r2SCAN": {"vacuum_step_hafnia_less_silica_eV": 1.516, "slab_gap_eV": 2.515, "highest_filled_state_shares": {"Si": 0.0, "O": 0.92, "Hf": 0.08, "P": 0.0, "Gd": 0.0}, "lowest_empty_state_shares": {"Si": 0.42, "O": 0.55, "Hf": 0.0, "P": 0.0, "Gd": 0.03}, "threshold_shift_V": -2.676, "largest_force_left_eV_per_angstrom": 0.319, "dopants": {"Gd": {"effective_coordination_number": 5.68, "oxygen_bond_angstrom": 2.312, "share_of_its_oxygens_on_Si": 0.04, "share_of_its_oxygens_on_Hf": 0.75}, "P": {"effective_coordination_number": 3.96, "oxygen_bond_angstrom": 1.537, "share_of_its_oxygens_on_Si": 0.0, "share_of_its_oxygens_on_Hf": 0.69}}, "Si_O_Si_bridges": 48, "oxygens_on_one_Si": 0, "O_O_bonds": 0}, "structure_from_the_learned_potentials": {"cell_angstrom": [10.5, 10.5, 30.0], "elements": "Si Si O O Si O Si O Si Si O O O O O O Si O O Si O O Si O O O O O Si O O O O Si O O Si Si O O Si O Si Si O O Si Si O O O O O O Si O O O O O O O Si O O Si O Si Si O O Si O O O O O O Hf O Hf O O O Hf O O O O O O O Hf O O Hf O O O Hf O Hf Hf Hf Hf O Hf O Hf Hf O Hf O O O O O Hf O O Hf Hf O O Hf Hf O O O O O O O O O Hf Hf O O O Hf O Hf Hf P Gd P P O Gd O O O O O O P O O O Gd O O O O Gd O O", "tags": "010100001110000111011110010011111110011000011100010101100011100111101110222111122111211111221222111121221221211221212112212121111211122211211112111111111111111111111111", "positions_angstrom": [[4.026, 0.804, 5.992], [7.927, 3.743, 11.661], [7.85, 9.579, 5.146], [7.699, 6.724, 9.785], [6.425, 9.243, 5.904], [7.815, 1.216, 8.36], [9.622, 6.257, 5.821], [5.628, 2.714, 8.639], [4.727, 7.745, 10.653], [2.71, 2.582, 10.344], [1.103, 5.471, 11.531], [0.784, 2.546, 5.301], [5.471, 4.987, 5.352], [0.204, 5.222, 5.121], [9.85, 6.064, 7.44], [5.27, 7.588, 9.128], [6.913, 2.092, 9.366], [1.827, 10.077, 9.549], [6.724, 6.075, 7.413], [6.376, 6.419, 8.906], [10.325, 4.38, 9.535], [3.585, 3.892, 10.054], [0.351, 4.124, 11.039], [9.876, 7.841, 5.474], [8.093, 5.905, 5.312], [4.396, 9.317, 10.808], [2.8, 4.302, 5.24], [1.184, 4.244, 7.314], [7.466, 6.821, 11.397], [6.342, 1.044, 10.463], [1.518, 6.285, 9.068], [1.403, 2.905, 11.234], [8.536, 3.541, 14.286], [4.732, 4.036, 8.913], [5.697, 5.121, 9.582], [3.598, 0.368, 7.525], [8.024, 10.09, 8.269], [1.839, 6.617, 10.632], [5.939, 7.328, 11.661], [4.524, 2.376, 5.836], [1.084, 0.961, 5.604], [5.212, 10.276, 5.52], [9.383, 9.387, 5.716], [8.756, 9.498, 11.308], [9.571, 3.54, 11.893], [2.191, 2.076, 8.923], [1.238, 4.073, 5.702], [2.177, 0.593, 8.314], [4.113, 4.438, 7.493], [7.06, 2.562, 12.424], [6.049, 7.687, 5.505], [3.418, 6.822, 10.895], [2.629, 0.649, 5.124], [8.259, 9.536, 9.772], [6.604, 1.03, 12.057], [6.734, 9.429, 7.506], [9.28, 9.691, 7.321], [1.032, 0.646, 7.192], [7.736, 3.288, 10.1], [3.651, 1.465, 10.989], [1.136, 8.007, 11.048], [10.432, 10.447, 5.023], [4.257, 4.004, 5.936], [7.924, 0.064, 12.253], [7.645, 5.303, 11.976], [1.295, 9.592, 11.008], [10.287, 10.124, 11.345], [0.467, 5.274, 8.334], [3.951, 0.066, 11.705], [8.514, 7.99, 11.89], [2.402, 10.089, 12.18], [6.55, 6.152, 5.819], [5.44, 9.813, 24.165], [7.906, 8.394, 22.823], [2.89, 9.936, 24.279], [9.267, 4.322, 18.852], [9.691, 8.0, 15.958], [0.12, 1.186, 22.254], [2.644, 5.15, 16.825], [10.413, 9.964, 24.322], [9.742, 1.39, 23.969], [2.668, 4.926, 19.064], [0.136, 8.218, 22.293], [10.352, 10.264, 14.202], [9.509, 4.727, 23.836], [6.091, 4.397, 19.403], [3.967, 3.007, 20.409], [4.179, 6.998, 19.855], [0.22, 4.786, 22.179], [6.852, 6.588, 20.815], [3.001, 6.594, 24.206], [7.93, 4.542, 22.652], [0.028, 8.116, 20.152], [0.505, 3.053, 24.115], [8.375, 6.42, 24.296], [6.661, 9.998, 22.596], [0.138, 2.32, 15.704], [1.252, 9.832, 20.644], [5.26, 5.017, 22.171], [6.041, 3.602, 17.443], [5.47, 1.338, 22.36], [4.42, 5.088, 20.261], [4.145, 8.276, 23.717], [1.835, 3.049, 22.59], [4.671, 8.859, 20.046], [2.658, 8.303, 22.303], [1.546, 10.0, 22.672], [1.667, 1.813, 13.888], [4.197, 1.09, 23.969], [5.249, 1.505, 20.226], [0.997, 3.844, 17.809], [9.567, 8.069, 23.874], [0.315, 6.479, 24.178], [5.245, 8.51, 22.021], [2.735, 4.841, 22.362], [6.056, 1.765, 18.436], [5.722, 1.78, 24.977], [0.563, 4.868, 19.841], [6.416, 10.236, 20.553], [8.592, 2.999, 24.678], [6.871, 6.368, 22.779], [10.386, 0.86, 20.2], [7.98, 0.91, 23.248], [2.147, 3.798, 15.369], [4.264, 4.977, 23.871], [8.864, 9.859, 15.588], [8.066, 2.945, 16.695], [1.44, 6.623, 20.579], [4.093, 3.737, 17.287], [3.421, 3.054, 24.04], [3.85, 0.246, 19.78], [6.724, 5.556, 17.297], [4.016, 7.07, 16.817], [5.493, 6.806, 24.153], [2.675, 1.185, 22.448], [1.628, 6.504, 22.608], [7.791, 5.861, 19.232], [5.571, 8.944, 18.331], [5.953, 4.332, 24.657], [0.784, 1.289, 18.506], [9.809, 2.573, 17.774], [1.147, 2.98, 20.544], [6.245, 7.559, 16.989], [6.782, 2.847, 23.738], [4.098, 7.135, 15.209], [2.035, 10.054, 14.721], [1.668, 2.377, 15.347], [0.508, 7.811, 16.721], [7.982, 1.236, 14.773], [2.583, 2.496, 18.693], [7.137, 9.196, 16.209], [6.16, 3.033, 15.311], [2.471, 1.367, 16.174], [5.214, 0.433, 12.702], [1.425, 8.971, 16.382], [9.161, 0.384, 17.143], [7.641, 2.722, 15.2], [3.433, 8.357, 14.553], [0.287, 7.887, 18.227], [1.108, 6.44, 16.433], [9.912, 1.793, 13.595], [9.224, 9.678, 20.043], [9.514, 6.375, 20.217], [7.804, 7.65, 18.345], [3.424, 5.815, 14.878], [7.599, 10.121, 18.562], [5.619, 7.218, 14.992], [8.816, 1.721, 19.376]]}, "structure_after_r2SCAN": {"cell_angstrom": [10.5, 10.5, 30.0], "elements": "Si Si O O Si O Si O Si Si O O O O O O Si O O Si O O Si O O O O O Si O O O O Si O O Si Si O O Si O Si Si O O Si Si O O O O O O Si O O O O O O O Si O O Si O Si Si O O Si O O O O O O Hf O Hf O O O Hf O O O O O O O Hf O O Hf O O O Hf O Hf Hf Hf Hf O Hf O Hf Hf O Hf O O O O O Hf O O Hf Hf O O Hf Hf O O O O O O O O O Hf Hf O O O Hf O Hf Hf P Gd P P O Gd O O O O O O P O O O Gd O O O O Gd O O", "tags": "010100001110000111011110010011111110011000011100010101100011100111101110222111122111211111221222111121221221211221212112212121111211122211211112111111111111111111111111", "positions_angstrom": [[4.026, 0.804, 5.992], [7.967, 3.726, 11.712], [7.85, 9.579, 5.146], [7.725, 6.688, 9.784], [6.425, 9.243, 5.904], [7.815, 1.216, 8.36], [9.622, 6.257, 5.821], [5.628, 2.714, 8.639], [4.757, 7.76, 10.651], [2.716, 2.579, 10.343], [1.161, 5.47, 11.526], [0.784, 2.546, 5.301], [5.471, 4.987, 5.352], [0.204, 5.222, 5.121], [9.85, 6.064, 7.44], [5.302, 7.601, 9.123], [6.92, 2.096, 9.389], [1.809, 10.105, 9.56], [6.724, 6.075, 7.413], [6.393, 6.419, 8.916], [10.349, 4.384, 9.553], [3.57, 3.9, 10.036], [0.372, 4.129, 11.066], [9.876, 7.841, 5.474], [8.093, 5.905, 5.312], [4.419, 9.324, 10.843], [2.8, 4.302, 5.24], [1.184, 4.244, 7.314], [7.5, 6.799, 11.405], [6.371, 1.076, 10.516], [1.515, 6.294, 9.057], [1.412, 2.892, 11.243], [8.643, 3.77, 14.574], [4.732, 4.036, 8.919], [5.696, 5.124, 9.575], [3.598, 0.368, 7.525], [8.024, 10.09, 8.269], [1.873, 6.627, 10.622], [5.975, 7.326, 11.634], [4.524, 2.376, 5.836], [1.084, 0.961, 5.604], [5.212, 10.276, 5.52], [9.383, 9.387, 5.716], [8.754, 9.49, 11.335], [9.611, 3.601, 11.966], [2.2, 2.083, 8.911], [1.238, 4.073, 5.702], [2.177, 0.593, 8.314], [4.113, 4.438, 7.493], [7.169, 2.537, 12.522], [6.049, 7.687, 5.505], [3.458, 6.817, 10.853], [2.629, 0.649, 5.124], [8.268, 9.552, 9.778], [6.636, 1.033, 12.117], [6.734, 9.429, 7.506], [9.28, 9.691, 7.321], [1.032, 0.646, 7.192], [7.759, 3.273, 10.145], [3.684, 1.472, 10.957], [1.202, 8.024, 11.043], [10.432, 10.447, 5.023], [4.257, 4.004, 5.936], [7.869, -0.022, 12.298], [7.644, 5.286, 11.991], [1.31, 9.617, 11.05], [10.287, 10.083, 11.393], [0.467, 5.274, 8.334], [3.967, 0.091, 11.722], [8.566, 7.954, 11.865], [2.415, 10.157, 12.19], [6.55, 6.152, 5.819], [5.773, 10.149, 24.667], [8.239, 8.73, 23.324], [3.223, 10.273, 24.78], [9.609, 4.594, 19.358], [10.158, 8.434, 16.433], [0.459, 1.538, 22.766], [2.908, 5.456, 17.346], [10.746, 10.301, 24.823], [10.075, 1.726, 24.47], [2.969, 5.225, 19.594], [0.474, 8.54, 22.797], [10.65, 10.605, 14.572], [9.842, 5.064, 24.338], [6.404, 4.761, 19.87], [4.306, 3.315, 20.93], [4.548, 7.302, 20.375], [0.55, 5.136, 22.654], [7.305, 6.914, 21.315], [3.334, 6.93, 24.708], [8.263, 4.878, 23.154], [0.396, 8.488, 20.68], [0.838, 3.389, 24.617], [8.708, 6.756, 24.798], [6.994, 10.334, 23.097], [0.432, 2.701, 16.09], [1.588, 10.21, 21.163], [5.592, 5.381, 22.658], [6.349, 3.945, 17.923], [5.803, 1.674, 22.862], [4.742, 5.388, 20.785], [4.478, 8.613, 24.219], [2.168, 3.385, 23.091], [5.048, 9.167, 20.541], [2.991, 8.64, 22.804], [1.879, 10.336, 23.174], [1.962, 2.221, 14.268], [4.53, 1.426, 24.471], [5.597, 1.817, 20.734], [1.345, 4.156, 18.236], [9.9, 8.405, 24.375], [0.648, 6.816, 24.679], [5.589, 8.845, 22.517], [3.068, 5.178, 22.864], [6.352, 2.155, 18.935], [6.056, 2.117, 25.479], [0.903, 5.201, 20.351], [6.76, 10.577, 21.048], [8.925, 3.336, 25.179], [7.204, 6.705, 23.281], [10.728, 1.226, 20.716], [8.314, 1.246, 23.749], [2.449, 4.159, 15.817], [4.597, 5.314, 24.373], [9.185, 10.2, 16.014], [8.394, 3.285, 17.072], [1.775, 6.971, 21.077], [4.412, 4.119, 17.769], [3.754, 3.39, 24.542], [4.22, 0.547, 20.261], [7.063, 5.86, 17.76], [4.386, 7.489, 17.308], [5.826, 7.142, 24.655], [3.008, 1.522, 22.95], [1.961, 6.84, 23.11], [8.153, 6.187, 19.704], [5.965, 9.23, 18.832], [6.286, 4.669, 25.159], [1.078, 1.623, 18.979], [10.115, 2.887, 18.239], [1.458, 3.284, 21.035], [6.59, 7.857, 17.457], [7.115, 3.183, 24.24], [4.42, 7.487, 15.714], [2.384, 10.386, 15.13], [1.964, 2.749, 15.742], [0.912, 8.287, 17.304], [8.271, 1.503, 15.205], [2.923, 2.783, 19.181], [7.517, 9.429, 16.613], [6.395, 3.226, 15.802], [2.749, 1.716, 16.548], [5.206, 0.488, 12.733], [1.922, 9.312, 16.837], [9.492, 0.74, 17.546], [7.875, 2.981, 15.624], [3.84, 8.723, 14.991], [0.609, 8.642, 18.745], [1.433, 6.857, 17.255], [10.197, 2.157, 14.003], [9.56, 10.027, 20.657], [9.918, 6.737, 20.54], [8.155, 7.954, 18.789], [3.611, 6.229, 15.427], [8.006, 10.38, 19.075], [5.934, 7.44, 15.448], [9.144, 2.012, 19.822]]}, "run_times": ["melt and quench of 2 cells with the learned potential PET-MAD, 64 runs (168 atoms): 2,026 to 5,715 s each on 4 vCPUs (AMD EPYC, Intel Xeon).", "r²SCAN relaxation in VASP, 127 runs (168 atoms): 1,042 to 12,945 s each on 16 vCPUs (AMD EPYC, Intel Xeon).", "HSE06 single point in VASP, 4 runs (168 atoms): 2,112 to 3,821 s each on 16 vCPUs (AMD EPYC)."]}